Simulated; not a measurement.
{"formula": "SrTiV2O8", "space_group": "P-3m1", "property": "band gap", "method": {"name": "HSE06, without phonons or spin–orbit coupling, but for the values that name the coupling", "program": "dft", "known_error": "In our tests on 25 oxides of early transition metals to which it gave 2 to 4 eV, HSE06 missed the measured gap, mostly an edge of absorption, by 0.4 eV on average, and was usually too wide."}, "caution": "The crystal's structure or ground state is in some doubt; see the notes after the results.", "structure": {"cell": {"a": 5.493, "c": 6.694}, "sites": [["Sr", "1a", 0, 0, 0], ["Ti", "1b", 0, 0, 0.5], ["V", "2d", "1/3", "2/3", 0.2431], ["O", "2d", "1/3", "2/3", 0.9987], ["O", "6i", 0.1599, 0.8401, 0.3207]], "relaxed_in": "r²SCAN", "starting_structure": "a calculated one from the Alexandria database"}, "values": {"band_gap_eV": 3.76, "gap_type": "direct", "valence_top_at": "Γ", "conduction_bottom_at": "Γ", "least_direct_gap_eV": 3.76, "band_gap_with_spin_orbit_eV": 3.75}, "ground_state": {"method": "r²SCAN", "program": "dft", "energy_above_hull_meV_per_atom": 17, "band_gap_eV": 2.67, "magnetic_order": "none"}, "notes_on_the_results": {"notes": ["The gap with spin–orbit coupling is HSE06's, less the 0.01 eV that the coupling takes from the gap in r²SCAN on this structure.", "The remaining notes are on the crystal's structure and ground state.", "The crystal lies 17 meV per atom above another structure of this formula, one built by analogy with a form of SrTiP₂O₈, in space group C2/c."]}, "run_times": {"this_property": ["HSE06 single point with band energies (12 atoms, 72 k-points, bands at 1 k-point): 13 s on 16 vCPUs (AMD EPYC).", "r²SCAN+SOC single point with band energies (12 atoms, 72 k-points, with a search for the band edges over many further k-points): 8 s on 16 vCPUs (AMD EPYC).", "Together these used 5.6 vCPU-minutes.", "Of these, the runs added for a study of the band edges with spin–orbit coupling (methods run: r²SCAN+SOC) used 2.1 vCPU-minutes.", "A calculation may also rest on runs that weren't added for it."]}}